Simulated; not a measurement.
{"film": "Mo3Si", "face": "Mo₃Si(110)", "precursor": "Mo(C6H6)2", "co_reactants": ["SiH2I2"], "abbreviations": {"C6H6": "benzene, C6H6"}, "about": "A calculated cycle of thermal atomic layer deposition (ALD), in growth on one face of the film itself, so it says nothing of nucleation on another material. Its values are calculated, and use a measurement only where they say so. The precursor and the process may never have been tried, and volatility wasn't calculated. * marks an adsorbed species, (g) a gas and (s) a solid. Formulas show which atoms are joined, and no multiple bonds.", "caveat": "In rev-vdW-DF2's tests of this slab with Cl, CO and an adatom, a finer k-mesh than the energies' moved an energy of adsorption by up to 0.008 eV (0.5%), a wider cell (where the site was the same) by 0.005 eV (0.3%), and more held layers by 0.05 eV (3.1%), where the percentages are of those energies' mean size.", "series": ["Thermal ALD on Mo₃Si(110) with SiH2I2, in which the metal's precursor changes", "Thermal ALD on Mo₃Si(110) from Mo(C6H6)2, in which the co-reactant changes", "Thermal ALD from Mo(C6H6)2 and SiH2I2, in which the film or its face changes"], "conditions": "Mo(C6H6)2 at 10 Pa for 2 s, then SiH2I2 at 100 Pa for 10 s, each followed by 5 s in vacuum.", "method": {"slab": "The slab was cut from the crystal at rev-vdW-DF2's lattice (a = 4.891 Å), and is 6.7 Å thick, with its lowest 44% of atoms held and Si outermost. In rev-vdW-DF2 it had the lowest surface energy of 15 endings of 5 low-index faces that aren't polar, each in its smallest cell, at chemical potentials midway between those of the film's equilibria with its two neighbouring solids.", "dft": "Plane-wave PAW DFT in our DFT code. Each adsorbed fragment and each step was calculated alone on a slab about 11 to 14 Å wide. Learned potentials proposed poses and paths, and rev-vdW-DF2 gave the structures and the adsorbates' harmonic vibrations. r²SCAN+rVV10, optB88-vdW and RPBE are single points on those. optB88-vdW is close kin to rev-vdW-DF2, so their agreement shows little. RPBE has no dispersion, and can leave a molecule unbound on those structures, which acts as a false barrier to its landing, so its kinetics means little for bulky precursors.", "network": "The steps were listed by rule: the loss of each ligand, the scissions of small fragments, chosen transfers of H and of ligands, and the ways to volatile products. A step outside that list may be faster. A metal complex or silane that any of our cycles doses is taken only in the pose in which it lands, even where a step makes it on the face. Some have a form that is lower by 0.2 to about 2 eV, so such a step can be far too slow. A larger ligand breaks down only by the one or two routes that a rough search with the learned potential PET-MAD found easiest, and takes H in one order. That choice matters: for one Ru precursor, adding other cycles' carbon fragments cut the growth 7 to 600 times, and the precursor's own deposition thousands of times.", "rates": "Harmonic transition-state theory, on the adsorbates' own modes less a saddle's lowest, with those under 50 cm⁻¹ raised to that, and ideal gases with their full entropy. There's no tunnelling, and equivalent paths count once. Diffusion and a molecule's landing in its adsorbed state are assumed to have no barrier. An atom joins or leaves a solid, with no barrier, as a bare adatom. On a flat face a lone one usually lies well above the solid, so the last ligand may leave more easily at a real step or island. A metal atom can also do so with one of the face's O, as at a kink, and in a further run with one halogen. Either can give etching, which may or may not be real. Where DFT's layers of a compound film's own elements, or of Al or Zn, gather into islands, atoms also pass straight between those and the solids, which can speed etching as well as growth, though a step's values are a lone adatom's. Other atoms first have to leave theirs.", "simulation": "Our own mean-field rate equations, with 15 sites a nm² and nothing fitted to measurements, ran from the clean face for up to 100 cycles. Residues can go on building up for thousands, so even a growth that isn't marked as still changing may later fall, or stop. By-products never return, one with a metal, Si or B but no C or H leaves no faster than its vapour pressure in that functional allows (where it isn't also a reactant, and the calculated solids and 100 Pa of O2 can make it up; RPBE's is often many powers of ten above the others', and can give false etching), and the face keeps its structure. In a cycle, residues stay on top and block the face, and a solid that their chemical potentials favour is only noted. The precursor was also run by itself, on the steps that all its cycles on this face share, and once more with its metal's carbides, nitrides, oxides and phosphides free to grow and one atomic layer of the film within reach. Any carbon of its own can also become graphite, with no barrier, in a third such run, and in no other. In those three its own O, and its N except on a nitride, are crowded as its other fragments are. No other solid has a surface of its own, so the model can miss the growth of an oxide that ends a real window. The cycles ended sooner only where they repeated exactly, or were very slow to integrate. Any others are marked as still changing if their deposit varied by over 5% plus 0.005 atoms a nm² in the last 30, unless they swing. A swing's mean can depend on the time steps. The metal and each calculated compound of the film's two elements can grow, with no barrier to nucleation or to mixing, though a bare metal atom reaches a compound only through its pure solid, and one atomic layer of the earlier film can react in each cycle, or in the whole of a reactant's run by itself. Many windows rest on that depth. Si or B that nothing takes up stays adsorbed, so its dose limits itself by assumption. Bare foreign adatoms that are under 1e-20 a site name no solid, unless the face also holds islands of them, or bare carbon chains.", "crowding": "A fragment's binding weakens as in DFT's layers of it, or of one with the same two or more atoms other than H, and steeply beyond the densest, which a small cell can make too sharp for a large ligand. Any other, and NH3, is raised by the layer's spreading pressure times its van der Waals footprint, and if it's volatile by at most its binding. Any attraction in DFT's layers is left out, unless single atoms gather into islands. A gas with a calculated vapour pressure counts as volatile above 1e-4 Pa, a sharp switch that can itself start or stop the growth. Only this cycle's own layers lend their curves, so another cycle on this face may crowd the same fragment differently. A molecule that may lie on top of the layer takes almost no room, so one that evaporates slowly can pile up past a layer. A metal complex's saddle is raised as its reactants are, and any other by the mean of its two sides. There are no hydrogen bonds between unlike species, so NH3 and H2O are hindered too much. In 5678 of our rev-vdW-DF2 calculations of a fragment or a saddle in a layer of another, made after this rule was chosen, the mean rise was 0.52 eV, and 0.80 eV by this rule, whose mean error was 0.50 eV (77% of the rises' mean size). 40% of those layers were of O, CO, Cl or F, and 75% on pure metals. A full layer can jam, since a step's products need their whole size in it, which can give a false lack of growth. Growth can be very sensitive to those sizes: making one residue 7% smaller cut one cycle's a hundredfold, and giving fragments that differ only in H their own sizes, in place of one, moved some onsets by over 200 K, in several functionals alike. The model also assumes that H crowds only H, that bare metal atoms crowd only each other, that a co-reactant's own O, N, halogen, Si, B, Al or Zn species crowd only each other (but for O beside a halide or oxide precursor), and that all the rest crowd each other. In DFT's layers those groups do crowd each other. The assumption stands in for a real layer's defects and for reactions on top of it, so the groups' amounts can add up to more than a real face holds. One further run has a single group. Where a layer was calculated in two cells, and its lone fragment binds more strongly in the wider one than in the narrower, that gain is left out, as is any smaller repulsion."}, "checks_against_measurements": ["This model missed our pass mark against published processes (70% of each outcome right, and temperatures within 50 K, better than guessing their median and 75% in order). So did an earlier version, whose cases guided its changes. It ran at its own doses, on flat faces, and is fitted to no case, but wasn't built blind to any. Growth counted, self-limited or not, at any temperature that the paper tried, unless one foreign solid stayed favoured. The figures are rev-vdW-DF2's. Its new cases are too few for a pass. Of 6 processes that grew the metal, it grew it in 3, but all of those are just old cases with one more dose. In 6 that grew an oxide or a nitride, it grew no metal, but nothing else either. For 7 precursors, its temperatures of decomposition were a mean 219 K from the published ones (42% of the absolute temperature; +162 K with its sign), or 120 K (23%; +40 K) if their carbon can become graphite, against 85 K for guessing their median. Many of the published ones are only upper bounds, and one is disputed. On the old cases, which are no test of the changes, it grew the metal in 19 of the 24 that did (RPBE in 4, and rev-vdW-DF2 in 2 if every adsorbate crowds every other), and wrongly in 3 of the 11 that didn't. It was off by 78 K (16%; +58 K) in 18 lowest reported temperatures of growth, against 47 K for guessing, and by 267 K (50%; +255 K) in 8 of decomposition, or 126 K (24%; +37 K) with graphite, against 86 K. Temperatures outside 50 to 650 °C count as those ends, and without graphite 9 of the 15 precursors didn't decompose below 650 °C. Most of the processes that grew the metal burn the ligands of Ru, Rh or Ir, and none confirms the model's growth from a chloride, or of a silicide or an aluminide.", "Against the tabulated enthalpies of 26 whole reactions of 12 precursors (halides, carbonyls and RuO₄), for each molecule of precursor, the mean absolute error was 1.57 eV (47% of the mean size) in rev-vdW-DF2, 1.59 (47%) in r²SCAN+rVV10, 1.94 (57%) in optB88-vdW and 1.76 (52%) in RPBE. Every one was too far uphill in every method, so the methods' spread doesn't show this error. VASP repeated three of them in all but RPBE, and was a further 0.05 to 0.36 eV uphill (2% to 13% of the error). In rev-vdW-DF2, 93 differences between them of over 0.3 eV (5.1 on average) were 15% off, and 95% had the right sign. So rev-vdW-DF2 missed our pass mark (0.5 eV and 15%). For 3 that burn two precursors' ligands, the mean absolute error was 5.53 eV (8.9% of the mean size) in rev-vdW-DF2, 4.46 (7.1%) in r²SCAN+rVV10, 5.67 (9.1%) in optB88-vdW and 4.88 (7.8%) in RPBE. So rev-vdW-DF2 missed our pass mark (the same).", "Against 15 barriers of small molecules on Ru, Rh, Ir and NiAl, derived from measurements (three are those of functionals that match molecular beams, one of them RPBE), the mean absolute error was 0.41 eV (46% of the mean size) in rev-vdW-DF2, 0.50 (55%) in r²SCAN+rVV10, 0.35 (39%) in optB88-vdW and 0.16 (18%) in RPBE. On average rev-vdW-DF2 put the 7 from the gas 0.56 eV (77%) too low, the 5 splittings on the surface 0.29 eV (31%) too low and the 3 recombinations 0.28 eV (22%) too high. In rev-vdW-DF2, 29 differences between them of over 0.2 eV (0.87 on average) were 58% off, and 86% had the right sign. So rev-vdW-DF2 missed our pass mark (0.2 eV and 25%, with differences under 50% off and 85% right in sign). RPBE met it. Trends between faces are barely tested. No measured case had a halogen, a precursor or a large ligand, or was on Mo or a silicide.", "Against 9 binding energies of H, O and small molecules on Ru, Rh and Ir, derived from measurements, the mean absolute error was 0.33 eV (29% of the mean size) in rev-vdW-DF2, 0.49 (43%) in r²SCAN+rVV10, 0.33 (29%) in optB88-vdW and 0.29 (25%) in RPBE. In rev-vdW-DF2, all of them were too strong. RPBE's error is mostly that of NH₃ and two alkanes, which it binds too weakly or not at all. In rev-vdW-DF2, 7 differences between them of over 0.2 eV (0.61 on average) were 25% off, and 100% had the right sign. So rev-vdW-DF2 missed our pass mark (0.2 eV and 25%, with differences under 50% off and 85% right in sign). Trends between faces are barely tested. No measured case had a halogen, a precursor or a large ligand, or was on Mo or a compound."], "this_network": {"fragments": 70, "steps": {"with a saddle": 80, "with no saddle on their lowest proposed path": 2, "with an estimated top": 4, "dropped, since a fragment of theirs falls apart by itself": 1}, "layers": 12}, "how_steps_are_given": "Each functional's list is the reaction energy and the barrier (electronic, in eV), and log10 of the rate constant per second at 200, 300 and 400 °C. All are for the bare face, and count from reactants that lie apart, so crowding changes them. A rate is the constant times each reactant's coverage, and a landing's is for one site at its dose's pressure. The bonds and the prefactor are rev-vdW-DF2's, and the prefactor goes with the electronic barrier at 300 °C. The lists of fastest steps rank only scissions, chosen transfers and desorption, and not additions or most other reverse steps, which may be faster.", "cycle": {"simulation": "rev-vdW-DF2's at 400 °C", "outcome": "no growth of Mo3Si, with solid C favoured", "route": "A closed route for one unit of film, which doesn't run at any useful rate. It's pieced together from the commonest steps in any of that simulation's cycles, with a preference for taking up a co-reactant and for ordinary by-products.", "net": {"reaction": "3 Mo(C6H6)2(g) + 6 SiH2I2(g) → Mo3Si(s) + 6 C6H6(g) + SiI4(g) + 4 SiI2(g) + 6 H2(g)", "electronic energy, and free energy at 200, 300 and 400 °C with each gas at 1 bar, in eV": {"rev-vdW-DF2": [-0.86, -6.37, -7.45, -8.53], "r²SCAN+rVV10": [0.49, -5.02, -6.09, -7.18], "optB88-vdW": [-0.96, -6.46, -7.54, -8.62], "RPBE": [-1.82, -7.32, -8.4, -9.48]}, "agreement": "The functionals agree on the sign at 300 °C, where they differ by up to 2.31 eV, or 31% of its mean size.", "by_other_methods": {"about": "Enthalpy at 298 K, partly from measurement. The gases and the solid's free atoms are in each method, in Gaussians, with rev-vdW-DF2's vibrations. The atoms condense by their elements' measured enthalpies of sublimation (CRC Handbook, 2000), and a compound forms from its elements in rev-vdW-DF2. It has no spin–orbit coupling, whose lowering of a heavy atom would put deposition further downhill. No rate or simulation uses it. Against the tabulated enthalpies of 12 reductions of gaseous halides and oxides by H₂, the mean absolute error was 0.46 eV (20% of the mean size) in ωB97M-V, 0.55 (23%) in ωB97M(2) and 0.35 (15%) in CCSD(T). So ωB97M-V missed our pass mark (0.5 eV and 15%). On the 26 reactions by which the slabs' methods were checked, the mean absolute error was 0.72 eV (21% of the mean size) in ωB97M-V, 0.85 (25%) in ωB97M(2) and 0.32 (9.4%) in CCSD(T). On the 3 that burn ligands, the mean absolute error was 1.68 eV (2.7% of the mean size) in ωB97M-V, 1.68 (2.7%) in ωB97M(2) and 0.32 (2.1%) in CCSD(T) (on the 1 that gave a value). No scored case had Rh or Ir.", "enthalpy_at_25_°C_eV": {"CCSD(T)": -0.64, "ωB97M-V": -2.12, "ωB97M(2)": 0.59}}}, "doses": [{"dose": "Mo(C6H6)2", "sum": "3 Mo(C6H6)2(g) + Si* → Mo3Si(s) + 6 cyclo[CCCHCHCHCH]* + 6 H2(g)", "steps": [{"step": "Mo(C6H6)2(g) → Mo(C6H6)2*", "times": "3", "rev-vdW-DF2": [-0.96, 0.0, 3.7, 3.7, 3.6], "r²SCAN+rVV10": [-1.09, 0.0, 3.7, 3.7, 3.6], "optB88-vdW": [-1.08, 0.0, 3.7, 3.7, 3.6], "RPBE": [-0.01, 0.0, -0.4, -0.1, 0.1]}, {"step": "Mo(C6H6)2* → Mo(cyclo[CCHCHCHCHCH])(C6H6)* + H*", "times": "3", "rev-vdW-DF2": [-1.42, 0.62, 6.7, 7.7, 8.4], "r²SCAN+rVV10": [-1.4, 0.68, 6.1, 7.2, 7.9], "optB88-vdW": [-1.35, 0.7, 5.9, 7.0, 7.8], "RPBE": [-0.58, 1.02, 2.5, 4.2, 5.4], "bonds_at_the_saddle": "C–H 1.49 Å", "log10_prefactor": 13.2}, {"step": "Mo(cyclo[CCHCHCHCHCH])(C6H6)* → Mo(C6H6)* + cyclo[CCHCHCHCHCH]*", "times": "3", "rev-vdW-DF2": [-0.59, 0.44, 8.1, 8.9, 9.5], "r²SCAN+rVV10": [-0.62, 0.37, 8.8, 9.5, 10.0], "optB88-vdW": [-0.45, 0.43, 8.2, 8.9, 9.5], "RPBE": [-0.43, 0.3, 9.5, 10.1, 10.5], "bonds_at_the_saddle": "Mo–C 3.04 Å", "log10_prefactor": 12.7}, {"step": "Mo(C6H6)* → Mo(cyclo[CCHCHCHCHCH])* + H*", "times": "3", "rev-vdW-DF2": [0.54, 1.67, -3.7, -0.9, 1.1], "r²SCAN+rVV10": [0.52, 1.75, -4.6, -1.6, 0.5], "optB88-vdW": [0.63, 1.75, -4.6, -1.6, 0.5], "RPBE": [0.8, 1.85, -5.6, -2.5, -0.2], "bonds_at_the_saddle": "C–H 1.77 Å", "log10_prefactor": 13.8}, {"step": "Mo(cyclo[CCHCHCHCHCH])* → Mo* + cyclo[CCHCHCHCHCH]*", "times": "3", "note": "Its lowest proposed path had no saddle. Any further barrier is the height of a pose on that path over the lowest one.", "rev-vdW-DF2": [1.49, 1.56, -2.1, 0.9, 3.1], "r²SCAN+rVV10": [1.64, 1.7, -3.5, -0.2, 2.1], "optB88-vdW": [1.39, 1.39, -0.6, 2.0, 3.9], "RPBE": [1.49, 1.49, -1.6, 1.2, 3.2], "log10_prefactor": 14.7}, {"step": "cyclo[CCHCHCHCHCH]* → cyclo[CCCHCHCHCH]* + H*", "times": "6", "rev-vdW-DF2": [0.37, 0.78, 6.4, 7.7, 8.5], "r²SCAN+rVV10": [0.4, 0.85, 5.7, 7.1, 8.0], "optB88-vdW": [0.41, 0.81, 6.1, 7.4, 8.3], "RPBE": [0.28, 0.66, 7.7, 8.8, 9.5], "bonds_at_the_saddle": "C–H 1.62 Å", "log10_prefactor": 14.5}, {"step": "2 H* → H2*", "times": "6", "rev-vdW-DF2": [-0.2, 0.04, 13.0, 13.1, 13.1], "r²SCAN+rVV10": [-0.16, 0.1, 13.0, 13.1, 13.1], "optB88-vdW": [-0.27, 0.0, 13.0, 13.1, 13.1], "RPBE": [-0.3, 0.0, 13.0, 13.1, 13.1], "bonds_at_the_saddle": "H–H 1.39 Å", "log10_prefactor": 13.4}, {"step": "H2* → H2(g)", "times": "6", "rev-vdW-DF2": [0.38, 0.38, 11.6, 12.2, 12.5], "r²SCAN+rVV10": [0.45, 0.45, 10.9, 11.5, 12.0], "optB88-vdW": [0.32, 0.32, 12.2, 12.6, 12.9], "RPBE": [0.16, 0.16, 13.0, 13.1, 13.1], "log10_prefactor": 15.5}, {"step": "Mo* → Mo(s)", "times": "3", "reaction_energy_eV": {"rev-vdW-DF2": -1.19, "r²SCAN+rVV10": -1.27, "optB88-vdW": -1.19, "RPBE": -1.09}}, {"step": "3 Mo(s) + Si* → Mo3Si(s)", "reaction_energy_eV": {"rev-vdW-DF2": -0.87, "r²SCAN+rVV10": -1.03, "optB88-vdW": -0.8, "RPBE": -0.95}}]}, {"dose": "SiH2I2", "sum": "6 cyclo[CCCHCHCHCH]* + 6 SiH2I2(g) → 6 C6H6(g) + SiI4(g) + 4 SiI2(g) + Si*", "steps": [{"step": "SiH2I2(g) → SiH2I2*", "times": "6", "rev-vdW-DF2": [-1.87, 0.0, 4.7, 4.6, 4.6], "r²SCAN+rVV10": [-1.96, 0.0, 4.7, 4.6, 4.6], "optB88-vdW": [-1.75, 0.0, 4.7, 4.6, 4.6], "RPBE": [-0.91, 0.0, 4.7, 4.6, 4.6]}, {"step": "SiH2I2* → SiHI2* + H*, with no saddle by assumption", "times": "6", "note": "Many starts of SiH2I2* fell apart as they relaxed on the learned potential PET-MAD, so the simulation lets it split and rejoin with no saddle, beside any path that has one. DFT didn't test that.", "reaction_energy_eV": {"rev-vdW-DF2": -0.21, "r²SCAN+rVV10": -0.08, "optB88-vdW": -0.24, "RPBE": 0.09}}, {"step": "SiHI2* → SiI2* + H*", "times": "5", "rev-vdW-DF2": [0.18, 0.62, 6.8, 7.9, 8.6], "r²SCAN+rVV10": [0.27, 0.54, 7.6, 8.6, 9.2], "optB88-vdW": [0.28, 0.69, 6.1, 7.3, 8.1], "RPBE": [0.33, 0.47, 8.4, 9.2, 9.8], "bonds_at_the_saddle": "Si–H 1.85 Å", "log10_prefactor": 13.4}, {"step": "SiHI2* → SiHI* + I*", "rev-vdW-DF2": [-0.04, 0.2, 10.7, 11.1, 11.3], "r²SCAN+rVV10": [-0.07, 0.22, 10.5, 10.9, 11.2], "optB88-vdW": [-0.02, 0.21, 10.6, 11.0, 11.3], "RPBE": [-0.07, 0.23, 10.4, 10.8, 11.1], "bonds_at_the_saddle": "Si–I 3.30 Å", "log10_prefactor": 12.8}, {"step": "SiI2* → SiI2(g)", "times": "4", "rev-vdW-DF2": [2.97, 2.97, -13.6, -8.3, -4.6], "r²SCAN+rVV10": [3.07, 3.07, -14.8, -9.3, -5.4], "optB88-vdW": [2.9, 2.9, -12.9, -7.7, -4.1], "RPBE": [1.82, 1.82, -1.4, 1.8, 4.0], "log10_prefactor": 17.8}, {"step": "SiHI* → SiI* + H*", "rev-vdW-DF2": [0.24, 0.24, 10.1, 10.6, 11.0], "r²SCAN+rVV10": [0.15, 0.15, 11.1, 11.5, 11.7], "optB88-vdW": [0.33, 0.33, 9.2, 9.9, 10.3], "RPBE": [0.08, 0.08, 11.8, 12.0, 12.2], "bonds_at_the_saddle": "Si–H 2.36 Å", "log10_prefactor": 12.8}, {"step": "cyclo[CCCHCHCHCH]* + H* → cyclo[CCHCHCHCHCH]*", "times": "6", "rev-vdW-DF2": [-0.37, 0.4, 9.1, 9.9, 10.4], "r²SCAN+rVV10": [-0.4, 0.45, 8.7, 9.5, 10.1], "optB88-vdW": [-0.41, 0.4, 9.2, 9.9, 10.4], "RPBE": [-0.28, 0.38, 9.4, 10.1, 10.6], "bonds_at_the_saddle": "C–H 1.62 Å", "log10_prefactor": 13.4}, {"step": "cyclo[CCHCHCHCHCH]* + H* → C6H6*", "times": "6", "rev-vdW-DF2": [-0.2, 0.81, 5.2, 6.7, 7.8], "r²SCAN+rVV10": [-0.2, 0.91, 4.2, 5.9, 7.1], "optB88-vdW": [-0.38, 0.71, 6.2, 7.6, 8.5], "RPBE": [-0.76, 0.3, 10.6, 11.2, 11.6], "bonds_at_the_saddle": "C–H 1.73 Å", "log10_prefactor": 13.8}, {"step": "C6H6* → C6H6(g)", "times": "6", "rev-vdW-DF2": [0.53, 0.53, 10.2, 11.0, 11.5], "r²SCAN+rVV10": [0.58, 0.58, 9.6, 10.5, 11.1], "optB88-vdW": [0.62, 0.62, 9.2, 10.2, 10.8], "RPBE": [-0.25, 0.0, 13.0, 13.1, 13.1], "log10_prefactor": 15.6}, {"step": "SiI* → Si* + I*", "rev-vdW-DF2": [-0.41, 0.15, 10.8, 11.1, 11.3], "r²SCAN+rVV10": [-0.35, 0.16, 10.8, 11.1, 11.3], "optB88-vdW": [-0.34, 0.23, 10.0, 10.4, 10.7], "RPBE": [-0.11, 0.28, 9.4, 10.0, 10.3], "bonds_at_the_saddle": "Si–I 2.52 Å", "log10_prefactor": 12.5}, {"step": "SiI2* + I* → SiI3*", "rev-vdW-DF2": [0.14, 0.3, 9.0, 9.5, 9.9], "r²SCAN+rVV10": [0.03, 0.21, 9.9, 10.3, 10.6], "optB88-vdW": [0.1, 0.27, 9.3, 9.8, 10.2], "RPBE": [-0.05, 0.13, 10.8, 11.0, 11.2], "bonds_at_the_saddle": "Si–I 3.35 Å", "log10_prefactor": 12.2}, {"step": "SiI3* + I* → SiI4*, with no saddle by assumption", "note": "Many starts of SiI4* fell apart as they relaxed on the learned potential PET-MAD, so the simulation lets it split and rejoin with no saddle, beside any path that has one. DFT didn't test that.", "reaction_energy_eV": {"rev-vdW-DF2": 0.56, "r²SCAN+rVV10": 0.56, "optB88-vdW": 0.56, "RPBE": 0.63}}, {"step": "SiI4* → SiI4(g)", "rev-vdW-DF2": [2.56, 2.56, -9.3, -4.7, -1.6], "r²SCAN+rVV10": [2.46, 2.46, -8.3, -3.9, -0.9], "optB88-vdW": [2.56, 2.56, -9.3, -4.8, -1.6], "RPBE": [0.92, 0.92, 8.1, 9.7, 10.7], "log10_prefactor": 17.7}]}]}, "competing_reactions": {"fastest_steps_of_each_reactant_and_ligand": {"Mo(C6H6)2*": [{"step": "Mo(C6H6)2* → Mo(C6H6)2(g)", "rev-vdW-DF2": [0.96, 0.96, 7.0, 8.5, 9.6], "r²SCAN+rVV10": [1.09, 1.09, 5.6, 7.4, 8.6], "optB88-vdW": [1.08, 1.08, 5.7, 7.5, 8.7], "RPBE": [0.01, 0.01, 13.0, 13.1, 13.1], "log10_prefactor": 17.0}, {"step": "Mo(C6H6)2* → Mo(cyclo[CCHCHCHCHCH])(C6H6)* + H*", "values": "as above"}, {"step": "Mo(C6H6)2* → Mo(C6H6)* + C6H6*", "note": "Its top isn't a converged saddle, but is held where a learned potential's was.", "rev-vdW-DF2": [-2.21, -9.8, -5.6, -2.7], "r²SCAN+rVV10": [-2.22, 2.35, -10.8, -6.5, -3.5], "optB88-vdW": [-2.18, 2.22, -9.4, -5.3, -2.5], "RPBE": [-1.77, 2.04, -7.5, -3.8, -1.2], "log10_prefactor": 14.2}], "SiH2I2*": [{"step": "SiH2I2* → SiHI2* + H*, with no saddle by assumption", "values": "as above"}, {"step": "SiH2I2* → SiHI2* + H*", "rev-vdW-DF2": [-0.21, 0.1, 12.4, 12.6, 12.7], "r²SCAN+rVV10": [-0.08, 0.14, 12.0, 12.2, 12.4], "optB88-vdW": [-0.24, 0.1, 12.4, 12.6, 12.7], "RPBE": [0.09, 0.1, 12.1, 12.4, 12.6], "bonds_at_the_saddle": "Si–H 2.18 Å", "log10_prefactor": 13.5}, {"step": "SiH2I2* → SiH2I* + I*", "rev-vdW-DF2": [-0.24, 0.15, 11.1, 11.3, 11.5], "r²SCAN+rVV10": [-0.08, 0.14, 11.2, 11.4, 11.6], "optB88-vdW": [-0.37, 0.16, 10.9, 11.2, 11.4], "RPBE": [-0.06, 0.19, 10.6, 11.0, 11.2], "bonds_at_the_saddle": "Si–I 2.93 Å", "log10_prefactor": 12.6}, {"step": "SiH2I2* → SiH2I2(g)", "rev-vdW-DF2": [1.87, 1.87, -2.1, 1.3, 3.6], "r²SCAN+rVV10": [1.96, 1.96, -3.1, 0.4, 2.9], "optB88-vdW": [1.75, 1.75, -0.8, 2.4, 4.5], "RPBE": [0.91, 0.91, 8.2, 9.8, 10.8], "log10_prefactor": 17.7}], "C6H6*": [{"step": "C6H6* → C6H6(g)", "values": "as above"}, {"step": "C6H6* → cyclo[CCHCHCHCHCH]* + H*", "rev-vdW-DF2": [0.2, 1.01, 3.0, 4.6, 5.7], "r²SCAN+rVV10": [0.2, 1.11, 1.9, 3.7, 5.0], "optB88-vdW": [0.38, 1.09, 2.1, 3.8, 5.1], "RPBE": [0.76, 1.06, 2.4, 4.1, 5.3], "bonds_at_the_saddle": "C–H 1.73 Å", "log10_prefactor": 13.5}]}, "the_precursor_alone": {"about": "One dose and purge of the precursor on the clean face at 400 °C, in rev-vdW-DF2's simulation.", "gases_given_off_less_taken_up_per_nm2": {"H2(g)": 5.5, "Mo(C6H6)2(g)": -1.5, "C2H2(g)": 0.055}, "left_on_each_nm2": {"C2*": 3.8, "cyclo[CCCHCHCHCH]*": 1.7}, "one_of_its_routes": "Mo(C6H6)2(g) → Mo(s) + 2 cyclo[CCCHCHCHCH]* + 2 H2(g)", "steps": [{"step": "Mo(C6H6)2(g) → Mo(C6H6)2*", "values": "as above"}, {"step": "Mo(C6H6)2* → Mo(cyclo[CCHCHCHCHCH])(C6H6)* + H*", "values": "as above"}, {"step": "Mo(cyclo[CCHCHCHCHCH])(C6H6)* → Mo(C6H6)* + cyclo[CCHCHCHCHCH]*", "values": "as above"}, {"step": "Mo(C6H6)* → Mo(cyclo[CCHCHCHCHCH])* + H*", "values": "as above"}, {"step": "Mo(cyclo[CCHCHCHCHCH])* → Mo* + cyclo[CCHCHCHCHCH]*", "values": "as above"}, {"step": "cyclo[CCHCHCHCHCH]* → cyclo[CCCHCHCHCH]* + H*", "times": "2", "values": "as above"}, {"step": "2 H* → H2*", "times": "2", "values": "as above"}, {"step": "H2* → H2(g)", "times": "2", "values": "as above"}, {"step": "Mo* → Mo(s)", "values": "as above"}]}, "by_thermodynamics": {"about": "Each reactant's most favourable overall reaction by itself or with the film, whatever its rate, among the calculated solids and this network's gases, by rev-vdW-DF2's free energy at 300 °C.", "Mo(C6H6)2": {"reaction": "69/4 Mo3Si(s) + Mo(C6H6)2(g) → 23/4 Mo5Si3(s) + 12 Mo2C(s) + 6 H2(g)", "electronic energy, and free energy at 200, 300 and 400 °C with each gas at 1 bar, in eV": {"rev-vdW-DF2": [-4.71, -9.29, -9.92, -10.58], "r²SCAN+rVV10": [-2.77, -7.35, -7.99, -8.64], "optB88-vdW": [-4.64, -9.22, -9.86, -10.52], "RPBE": [-1.45, -6.02, -6.66, -7.32]}, "agreement": "The functionals agree on the sign at 300 °C, where they differ by up to 3.26 eV, or 38% of its mean size."}, "SiH2I2": {"reaction": "2 Mo3Si(s) + SiH2I2(g) → Mo5Si3(s) + MoI2(s) + H2(g)", "electronic energy, and free energy at 200, 300 and 400 °C with each gas at 1 bar, in eV": {"rev-vdW-DF2": [-1.28, -0.95, -0.88, -0.82], "r²SCAN+rVV10": [-1.36, -1.03, -0.96, -0.9], "optB88-vdW": [-1.31, -0.98, -0.91, -0.85], "RPBE": [-0.46, -0.13, -0.06, 0.0]}, "agreement": "The functionals agree on the sign at 300 °C, where they differ by up to 0.90 eV, or 128% of its mean size."}}, "decomposition_in_the_gas": {"method": "Single points in Gaussian bases in our DFT code, on PBE0-D3(BJ) structures, for the single steps that a search with the learned potential OrbMol-v2 found likeliest. Saddles have transition-state theory's rates, and bonds that break without one a ceiling, from rejoining at every collision. The rates are for 10 Pa of the vapour in 100 Pa of N2, and are forward ones alone, so less is lost where the products rejoin. Surfaces, chains and routes of several steps aren't counted, and can be far faster. Against 5 measured rates of silanes' and aluminium alkyls' eliminations at high pressure, the rates were off by a mean factor of 18.1 in ωB97M-V, 19.8 in PBE0-D3(BJ) and 86.0 in r²SCAN-D4. As free-energy barriers, in ωB97M-V, 8 differences between them of over 0.2 eV (0.68 on average) were 29% off, and 100% had the right sign. So ωB97M-V missed our pass mark (tenfold, with differences under 50% off and 85% right in sign). No transition metal's rate was checked, nor the slowing at low pressure. These rates aren't in the simulation.", "Mo(C6H6)2": {"fastest_at_400_°C": "Mo(C6H6)2 → Mo(C6H6) + C6H6", "doubts": ["Some of these results are doubtful; see the notes after them."], "log10 of a ceiling on the calculated channels' forward rate per second at 200, 300 and 400 °C": {"ωB97M-V": [-17.1, -10.8, -6.5], "PBE0-D3(BJ)": [-18.5, -12.0, -7.5], "r²SCAN-D4": [-19.0, -12.4, -7.8], "ωB97M(2)": [-22.4, -15.2, -10.2], "CCSD(T)": [-21.3, -14.3, -9.4]}, "notes_on_the_results": {"doubts": ["ωB97M-V's energy of Mo(C6H6)2 → Mo(C6H6) + C6H6 is 38 kJ/mol below CCSD(T)'s 370 (both electronic), so the main value is unsure."]}}, "SiH2I2": {"fastest_at_400_°C": "SiH2I2 → SiHI + HI", "log10 of the calculated channels' forward rate per second at 200, 300 and 400 °C": {"ωB97M-V": [-13.2, -8.7, -5.7], "PBE0-D3(BJ)": [-14.2, -9.5, -6.2], "r²SCAN-D4": [-14.1, -9.3, -6.1], "ωB97M(2)": [-13.8, -9.3, -6.1], "CCSD(T)": [-13.5, -9.0, -5.8]}}}}, "simulated_growth": {"about": "Simulated every 25 °C. Growth is the metal's atoms a nm² in the last cycle, and counts from 0.15. It's unlimited, as in chemical vapour deposition, if it's over 30 or if a dose of the precursor by itself still deposits over a quarter as much after 200 to 1,900 s of it, on the shared steps, which lack any traps or routes that this cycle's add. That deposit may then still be changing, by tenfold or more. What one reactant deposits otherwise is named at about that share, and etching is a net loss of the metal. Such rates assume an endless supply of gas. Self-limited growth needn't be saturated, since the cycle may clear the residues that stop a reactant by itself. A window is where growth is self-limited, the metal's share of the deposit is within 9 at.% of the film's, the precursor doesn't go on depositing with its residues, and no foreign solid is named. One is named only if it's favoured at the end of every dose (in unlimited growth, of the precursor's), among the elements and the incomplete set of compounds, nearly all binary, that were calculated. The face also has to hold over one atom a nm² of each of its foreign elements, even if only in whole ligands, so a solid may be favoured within a window too. Of several, the one that gains most for each of its atoms is named, though another may be more stable. All four functionals put every checked deposition from a halide, a carbonyl or RuO4 too far uphill, by about half of its enthalpy's mean size, so a lack of growth, or etching, may be false even where they agree.", "doubt": "The precursor's carbon has no sink in the model's main runs, so any that stays shuts the face, and limits the growth by assumption. A lack of deposition by the precursor alone, or a window's upper end, is therefore no sign that it's stable. In the other limit, if its carbon can also become graphite with no barrier, which may be too easy, the precursor alone first goes on depositing at 300 °C in rev-vdW-DF2. Only bare C atoms and chains become graphite, so any other fragments can jam the face, and delay that by over 100 K. ", "rev-vdW-DF2": {"outcomes": {"50 °C": "no growth of Mo3Si", "75 to 300 °C": "no growth of Mo3Si, with solid SiC favoured", "325 to 450 °C": "no growth of Mo3Si, with solid C favoured", "475 °C": "no growth of Mo3Si, with solid SiC favoured", "500 to 650 °C": "no growth of Mo3Si, with solid C favoured"}, "°C": [100, 150, 200, 250, 300, 350, 400], "Mo in a cycle": [0, 0, 0, 0, 0, 0, 0], "Si in a cycle": [0, 0, 0.0094, 0, 0, 0, 0], "Mo from the precursor alone, with no sink for its carbon": [0, 0, 0, 0.017, 0, 0, 0], "Mo from the precursor alone, if its residues can form solids, and its carbon graphite, with no barrier": [0, 0, 0, 0.017, 0.43, 2.1, 16], "still_changing_in_the_last_cycle": "225 °C", "C left in broken ligands by its first dose": [9.3, 9.3, 9.3, 9.8, 15, 19, 18], "at_400_°C_where_the_cycles_give_no_growth": {"left_on_each_nm2": {"Si*": 16, "C2*": 7.0}, "most_limiting_step": "Mo(C6H6)2* → Mo(cyclo[CCHCHCHCHCH])(C6H6)* + H*, in the dose and purge of Mo(C6H6)2. Its barrier on the bare face is 0.62 eV. Made ten times faster both ways, it raises the growth a few cycles later from 0.0018 to 0.009, the most of 5 tried that pile up no residue. Over the last 20 of 200 more cycles the mean growth is 0.012 with that haste, and 0.0014 without."}}, "r²SCAN+rVV10": {"outcomes": {"50 to 100 °C": "no growth of Mo3Si", "125 to 650 °C": "no growth of Mo3Si, with solid SiC favoured"}, "°C": [100, 150, 200, 250, 300, 350, 400], "Mo in a cycle": [0, 0, 0, 0, 0, 0, 0], "Si in a cycle": [0, 0, 0, 0.007, 0, 0, 0], "Mo from the precursor alone, with no sink for its carbon": [0, 0, 0, 0.0099, 0, 0, 0], "Mo from the precursor alone, if its residues can form solids, and its carbon graphite, with no barrier": [0, 0, 0, 0.0099, 0, 0.73, 2.7], "still_changing_in_the_last_cycle": "250 °C", "C left in broken ligands by its first dose": [9.3, 9.3, 9.3, 9.4, 11, 18, 18], "at_400_°C_where_the_cycles_give_no_growth": {"left_on_each_nm2": {"Si*": 16, "C2*": 7.4}, "most_limiting_step": "Mo(C6H6)2* → Mo(cyclo[CCHCHCHCHCH])(C6H6)* + H*, in the dose and purge of Mo(C6H6)2. Its barrier on the bare face is 0.68 eV. Made ten times faster both ways, it raises the growth a few cycles later from 0.00032 to 0.0019, the most of 27 tried that pile up no residue. Over the last 20 of 200 more cycles the mean growth is 0.0015 with that haste, and 0.00027 without."}}, "optB88-vdW": {"outcomes": {"50 to 75 °C": "no growth of Mo3Si", "100 to 375 °C": "no growth of Mo3Si, with solid SiC favoured", "400 to 550 °C": "self-limited growth, off the film's composition, with solid SiC favoured", "575 to 650 °C": "no growth of Mo3Si, with solid SiC favoured"}, "°C": [100, 150, 200, 250, 300, 350, 400], "Mo in a cycle": [0, 0, 0, 0.0091, 0.034, 0.08, 0.19], "Si in a cycle": [0, 0, 0, 0.018, 0.068, 0.16, 0.37], "Mo from the precursor alone, with no sink for its carbon": [0, 0, 0, 0.0097, 0, 0, 0], "Mo from the precursor alone, if its residues can form solids, and its carbon graphite, with no barrier": [0, 0, 0, 0.0097, 0.069, 1.3, 4.4], "still_changing_in_the_last_cycle": "250 °C", "C left in broken ligands by its first dose": [9.3, 9.3, 9.3, 9.4, 11, 18, 18], "at_375_°C_where_the_cycles_give_no_growth": {"left_on_each_nm2": {"Si*": 14, "C2*": 5.8, "C*": 0.15, "cyclo[CCCHCHCHCH]*": 0.063}, "most_limiting_step": "cyclo[CCHCHCHCHCH]* + H* → C6H6*, in the dose and purge of SiH2I2. Its barrier on the bare face is 0.71 eV. Made ten times faster both ways, it raises the growth a few cycles later from 0.12 to 0.72, the most of 31 tried that pile up no residue. Over the last 20 of 200 more cycles the mean growth is 0.72 with that haste, and 0.12 without."}}, "RPBE": {"outcomes": {"50 to 650 °C": "no growth of Mo3Si"}, "°C": [100, 150, 200, 250, 300, 350, 400], "Mo in a cycle": [0, 0, 0, 0, 0, 0, 0], "Si in a cycle": [0, 0, 0, 0, 0, 0, 0], "Mo from the precursor alone, with no sink for its carbon": [0, 0, 0, 0, 0, 0, 0], "Mo from the precursor alone, if its residues can form solids, and its carbon graphite, with no barrier": [0, 0, 0, 0, 0, 0, 0], "C left in broken ligands by its first dose": [0, 0, 0, 0, 0, 0, 0], "at_400_°C_where_the_cycles_give_no_growth": {"left_on_each_nm2": {"Si*": 9.2}, "most_limiting_step": "Mo(C6H6)2* → Mo(cyclo[CCHCHCHCHCH])(C6H6)* + H*, in the dose and purge of Mo(C6H6)2. Its barrier on the bare face is 1.02 eV. Made ten times faster both ways, it raises the growth a few cycles later from 6e-07 to 6e-06, the most of 34 tried that pile up no residue. Over the last 20 of 200 more cycles the mean growth is 6e-06 with that haste, and 6e-07 without."}}, "rev-vdW-DF2, if every adsorbate crowds every other": {"50 to 650 °C": "no growth of Mo3Si"}, "rev-vdW-DF2, if a metal atom can join or leave the film with one halogen, as at a kink": {"50 °C": "no growth of Mo3Si", "75 to 300 °C": "no growth of Mo3Si, with solid SiC favoured", "325 to 450 °C": "no growth of Mo3Si, with solid C favoured", "475 °C": "no growth of Mo3Si, with solid SiC favoured", "500 to 650 °C": "no growth of Mo3Si, with solid C favoured"}}, "one_simulated_cycle": {"about": "Cycle 100 of rev-vdW-DF2's simulation at 400 °C, on each nm². Only the largest amounts are given.", "doses": [{"dose": "Mo(C6H6)2", "gases_given_off_less_taken_up": {"H2(g)": 0.011}, "left_after_its_purge": {"Si*": 16, "C2*": 7.0}, "change_in_solids": {}}, {"dose": "SiH2I2", "gases_given_off_less_taken_up": {"SiH2I2(g)": -34, "SiI2(g)": 34, "H2(g)": 34, "C2H2(g)": 0.0095, "I(g)": 0.0057}, "left_after_its_purge": {"Si*": 16, "C2*": 7.0}, "change_in_solids": {}}]}, "simulated_window_up_to_400_°C": {"rev-vdW-DF2": "none", "r²SCAN+rVV10": "none", "optB88-vdW": "none", "RPBE": "none", "agreement": "No functional has one.", "rev-vdW-DF2, if every adsorbate crowds every other": "none", "rev-vdW-DF2, if a metal atom can join or leave the film with one halogen, as at a kink": "none", "self-limited growth, without the window's other conditions": {"rev-vdW-DF2": "none", "r²SCAN+rVV10": "none", "optB88-vdW": "400 °C", "RPBE": "none"}}}